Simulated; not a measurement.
{"formula": "Na4TiO4", "space_group": "P-1", "property": "Seebeck coefficient against doping and temperature", "of": {"carriers": "electrons"}, "method": {"name": "Boltzmann equation at a constant relaxation time, on HSE06's bands with spin–orbit coupling, as our own script fitted them to its levels and r²SCAN's", "program": "The DFT code and BoltzTraP2 26.3.1", "known_error": "In our only tests with gaps over 1 eV in r²SCAN, on three oxides and TiCoSb, whose gaps reach 2.2 eV, it fell short of all 14 measured coefficients, typically by a third. Our checks add no k-points between the lines that a note describes, so a value can occasionally be off by several times what they show, above all where many bands cross near an edge, as in a supercell."}, "notes": ["Each mass is that of one parabolic band with as many electrons and the same conductivity or Seebeck coefficient.", "The values without an axis are for grains of all orientations side by side. In so low a symmetry the axes are the conductivity's principal ones, which are found anew at each doping and temperature.", "While one sign of carrier conducts, the coefficient depends on how the relaxation time changes with energy, and not on its length. The second set of values has scattering in proportion to the density of states, which in doped crystals missed measurements by more, nearly always falling short, and sometimes had the wrong sign.", "The highest power factor is sought among the dopings of 10¹⁷ to 10²¹ per cm³ that give the coefficient the carriers' own sign, and leave the Fermi level within 0.5 eV of the gap.", "Doping only moves the Fermi level in the static crystal's bands, which is crude at 10²¹ per cm³. Phonon drag and polarons are left out, and whether the crystal can be so doped or so heated isn't calculated.", "The remaining notes are on the crystal's structure and ground state.", "In a wide-gap oxide of Ti, V, Nb, Ta, Mo or W, the gap in r²SCAN is typically 0 to 15% below the measured edge of absorption, by our tests."], "caution": "Some of these results are doubtful; see the notes after them.", "structure": {"cell": {"a": 5.728, "b": 5.74, "c": 8.65, "alpha": 81.75, "beta": 71.49, "gamma": 68.33}, "sites": [["Na", "2i", 0.0207, 0.266, 0.4351], ["Na", "2i", 0.1098, 0.7266, 0.1845], ["Na", "2i", 0.2583, 0.2424, 0.0114], ["Na", "2i", 0.4444, 0.2428, 0.6013], ["Ti", "2i", 0.342, 0.72, 0.7579], ["O", "2i", 0.1358, 0.5259, 0.8046], ["O", "2i", 0.2055, 0.9759, 0.6232], ["O", "2i", 0.3336, 0.4719, 0.3643], ["O", "2i", 0.3501, 0.842, 0.9374]], "relaxed_in": "r²SCAN", "starting_structure": "a calculated one from the Materials Project"}, "values": {"net_doping_per_cm3": [1e+18, 1e+19, 1e+20, 1e+21], "seebeck_coefficient_microvolt_per_K": {"300 K": [-428, -235, -81, null], "600 K": [-518, -322, -142, null], "900 K": [-571, -374, -186, null]}, "seebeck_coefficient_with_scattering_by_density_of_states_microvolt_per_K": {"300 K": [-383, -194, -55, null], "600 K": [-472, -277, -105, null], "900 K": [-523, -327, -144, null]}, "seebeck_coefficient_by_axis_microvolt_per_K": {"best conducting": {"300 K": [-428, -235, -81, null], "600 K": [-518, -322, -143, null], "900 K": [-572, -375, -188, null]}, "second": {"300 K": [-428, -235, -81, null], "600 K": [-518, -322, -143, null], "900 K": [-572, -374, -187, null]}, "third": {"300 K": [-428, -235, -80, null], "600 K": [-517, -321, -141, null], "900 K": [-570, -372, -184, null]}}, "conductivity_over_relaxation_time_1e18_per_ohm_m_s": {"300 K": [0.047, 0.46, 4.5, null], "600 K": [0.046, 0.46, 4.5, null], "900 K": [0.045, 0.45, 4.4, null]}, "conductivity_over_relaxation_time_by_axis_1e18_per_ohm_m_s": {"best conducting": {"300 K": [0.051, 0.51, 4.9, null], "600 K": [0.05, 0.5, 4.9, null], "900 K": [0.049, 0.49, 4.8, null]}, "second": {"300 K": [0.05, 0.5, 4.9, null], "600 K": [0.049, 0.49, 4.8, null], "900 K": [0.048, 0.48, 4.8, null]}, "third": {"300 K": [0.039, 0.39, 3.8, null], "600 K": [0.038, 0.38, 3.7, null], "900 K": [0.037, 0.37, 3.6, null]}}, "fermi_level_above_the_conduction_band_bottom_eV": {"300 K": [-0.06, 0.0, 0.12, null], "600 K": [-0.18, -0.06, 0.11, null], "900 K": [-0.32, -0.14, 0.08, null]}, "conductivity_mass_in_electron_masses": {"300 K": [0.6, 0.61, 0.62, null], "600 K": [0.62, 0.62, 0.63, null], "900 K": [0.63, 0.63, 0.64, null]}, "seebeck_mass_in_electron_masses": {"300 K": [0.6, 0.6, 0.61, null], "600 K": [0.61, 0.61, 0.61, null], "900 K": [0.61, 0.61, 0.61, null]}, "highest_power_factor_over_relaxation_time_1e10_W_per_m_K2_s": {"300 K": 3.3, "600 K": 9.1, "900 K": 16}, "doping_at_that_power_factor_per_cm3": {"300 K": 4e+19, "600 K": 1e+20, "900 K": 2e+20}, "seebeck_coefficient_at_that_power_factor_microvolt_per_K": {"300 K": -128, "600 K": -135, "900 K": -135}, "gap_of_these_bands_eV": 4.95}, "ground_state": {"method": "r²SCAN", "program": "dft", "energy_above_hull_meV_per_atom": 0, "magnetic_order": "none"}, "notes_on_the_results": {"notes": ["The bands are r²SCAN's, corrected by a fit to HSE06's own levels at 40 k-points. Near the edges the fit misses a point that is left out of it by about 1 meV, on average.", "The bands have a gap of 4.95 eV, against a gap of 3.98 eV in r²SCAN with spin–orbit coupling.", "Within 0.3 eV of their bottom, the conduction bands have minima at Γ (one valley).", "The sums count the calculated bands' states within 1.2 eV of the band edges, with BoltzTraP2's limit on the Fermi function's argument (fd._FD_XMAX) set to 60. For the second set, our script finds the mean squared velocity at each energy in bins of 0.005 meV, on up to eight randomly shifted k-meshes.", "BoltzTraP2 interpolated the bands from 706 k-points that symmetry leaves distinct, and misses further points near the edges by about 2 meV. The crystal's lattice planes lie up to 8.2 Å apart, so each k-point near a band edge was put on a line of 16 across the zone, at right angles to those planes. As a check, the sums were repeated with lines of half as many, and with a Fourier series that is smoother from one line to the next, each time with other random shifts. That changes the given tables of Seebeck coefficients and conductivities by 2% or less, with a coefficient's size taken as at least 86 μV/K and at most 500.", "A null Seebeck coefficient at one doping is where the Fermi level would lie over 0.5 eV beyond the gap, which wasn't calculated.", "The remaining notes are on the crystal's structure and ground state.", "Learned potentials relaxed some other structures of this formula and put them higher, and DFT didn't calculate them, so one may still be lower."]}, "run_times": {"this_property": ["r²SCAN+SOC single point with band energies, 6 runs (18 atoms, 40 k-points): from 13 s (bands at 10 k-points) to 34 s (bands at 85 k-points) on 16 vCPUs, summing to 2.0 min.", "Gaussian-process model of a hybrid's correction to the bands, 3 runs: 2 s each on 4 vCPUs (Intel Xeon), summing to 6 s.", "HSE06+SOC single point with band energies, 2 runs (18 atoms, 18 k-points, light settings): 1.7 min (bands at 18 k-points) and 1.9 min (bands at 12 k-points) on 16 vCPUs.", "r²SCAN+SOC single point with band energies, 5 runs (18 atoms, 40 k-points, bands at 103 k-points): 24 to 78 s each on 16 vCPUs (Intel Xeon), summing to 3.8 min.", "BoltzTraP2, band interpolation and Boltzmann transport, 3 runs (18 atoms, 14 bands): from 23 s (430 irreducible k-points) to 38 s (706 irreducible k-points) on 4 vCPUs (AMD EPYC), summing to 85 s.", "BoltzTraP2, band interpolation and search for valleys (18 atoms, 14 bands, 197 irreducible k-points): 6 s on 4 vCPUs (AMD EPYC).", "Together these used 2.6 vCPU-hours."]}}